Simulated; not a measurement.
{"formula": "NaCoHP2O7", "space_group": "P1", "property": "magnetic ordering temperature, exchange couplings and magnons", "method": {"name": "r²SCAN+U (U = 2.3 eV on Co) fit to collinear orders' energies, with a classical Monte Carlo", "program": "The DFT code and UppASD 6.0.2", "known_error": "On oxides and fluorides with a U it was mostly too low, and came within a quarter of the measured ordering temperature for 7 of 9 in our first test but only 1 of 11 in a second, where it gave 0.1 to 2 times the measured one, and it was far too high for a ferromagnetic iodide."}, "notes": ["The couplings are from the energies of collinear orders, with the relaxed crystal held. 26 runs were made, in cells of up to 48 atoms. The k-meshes have 24 to 48 points.", "The magnons are from linear spin-wave theory without anisotropy.", "The Curie–Weiss temperature is much rougher than an ordering temperature, and can have the wrong sign where couplings compete.", "A coupling's neighbours are the number of such pairs that an atom of its first site has, on average.", "With the same couplings, quantum spins S would have mean-field and Curie–Weiss temperatures (S + 1)/S times as large as these classical ones.", "With a U the couplings and magnons may still be too strong. Classical spins order too low, which can hide that in the temperature.", "An element's sites are numbered as they come in the structure.", "The remaining notes are on the crystal's structure and ground state.", "The crystal's structure is within 0.1 Å of space group P-1.", "In our tests on oxides, the gap in r²SCAN with a U missed measured ones by 0.5 eV on average, and was about as often too wide as too narrow.", "r²SCAN+U can choose the wrong magnetic order, or give one to a crystal that really has none."], "caution": "The crystal's structure or ground state is in some doubt; see the notes after the results.", "values": {"neel_temperature_K": 9.4, "mean_field_temperature_K": 13, "curie_weiss_temperature_K": -6.9, "model_keeps_the_order": true, "magnon_bandwidth_meV": 2.8, "fastest_magnon_speed_km_per_s": 1.1, "slowest_magnon_speed_km_per_s": 0.52, "mean_spins_with_what_they_induce_μB": {"Co1": 3.0, "Co2": 3.0}, "chief_couplings": [{"pair": "Co1–Co2", "distance_Å": 3.28, "neighbours": 1, "spins": "parallel", "J_meV": 0.78}, {"pair": "Co1–Co2", "distance_Å": 5.01, "neighbours": 1, "spins": "parallel", "J_meV": 0.03}, {"pair": "Co1–Co2", "distance_Å": 5.23, "neighbours": 1, "spins": "opposed", "J_meV": -0.44}, {"pair": "Co1–Co2", "distance_Å": 5.27, "neighbours": 1, "spins": "opposed", "J_meV": -0.55}, {"pair": "Co1–Co2", "distance_Å": 7.04, "neighbours": 1, "spins": "parallel", "J_meV": 0.01}, {"pair": "Co2–Co2", "distance_Å": 6.51, "neighbours": 2, "spins": "opposed", "J_meV": -0.47}, {"pair": "Co2–Co2", "distance_Å": 6.65, "neighbours": 2, "spins": "opposed", "J_meV": -0.44}, {"pair": "Co1–Co1", "distance_Å": 6.52, "neighbours": 2, "spins": "opposed", "J_meV": -0.26}, {"pair": "Co1–Co1", "distance_Å": 6.52, "neighbours": 2, "spins": "parallel", "J_meV": 0.0}, {"pair": "Co1–Co1", "distance_Å": 6.65, "neighbours": 2, "spins": "opposed", "J_meV": -0.46}]}, "structure": {"cell": {"a": 6.521, "b": 6.515, "c": 6.646, "alpha": 84.17, "beta": 66.75, "gamma": 87.57}, "sites": [["Na", "1a", 0, 0, 0], ["Na", "1a", 0.376, 0.6792, 0.5183], ["Co", "1a", -0.0286, 0.4895, 0.3727], ["Co", "1a", 0.4058, 0.1949, 0.1469], ["H", "1a", 0.1141, 0.6296, 0.9586], ["H", "1a", 0.2635, 0.0506, 0.561], ["P", "1a", -0.0508, -0.0177, 0.4809], ["P", "1a", 0.4308, 0.6997, 0.0364], ["P", "1a", 0.5236, 0.2189, 0.6251], ["P", "1a", 0.8557, 0.4614, 0.8926], ["O", "1a", -0.0378, 0.5492, 0.0409], ["O", "1a", 0.0269, 0.4559, 0.6621], ["O", "1a", 0.0539, 0.17, 0.3159], ["O", "1a", 0.0707, 0.9296, 0.6331], ["O", "1a", 0.3079, 0.7509, 0.8853], ["O", "1a", 0.3258, 0.5129, 0.2034], ["O", "1a", 0.3536, 0.226, 0.856], ["O", "1a", 0.4156, 0.1309, 0.4783], ["O", "1a", 0.4595, 0.8767, 0.1528], ["O", "1a", 0.6392, 0.4175, 0.5073], ["O", "1a", 0.6753, 0.6283, 0.878], ["O", "1a", 0.7039, 0.0516, 0.6388], ["O", "1a", 0.7403, 0.2625, 0.0092], ["O", "1a", 0.9223, 0.8059, 0.3625]], "relaxed_in": "r²SCAN+U (U = 2.3 eV on Co)", "starting_structure": "a calculated one from the Materials Project"}, "ground_state": {"method": "r²SCAN+U", "program": "dft", "energy_above_hull_meV_per_atom": 0, "magnetic_order": "antiferromagnetic"}, "notes_on_the_results": {"notes": ["They are fitted to E = −Σ J e·e over pairs of unit vectors, so a positive J favours parallel spins. There are 15 couplings, out to 7.2 Å, which take in those of longer bonds. Of the couplings, 5 are too small to tell from none, and taken as none. The fit misses the energies by 0.00 meV per spin, where those energies span 2.7 meV per spin.", "All of one atom's couplings add up to: Co1 +3.23, Co2 +3.60 meV. In such a sum each counts as positive where it favours this order. In the model, parallel spins lie 2.6 meV per spin above this order, with the structure held.", "In the model this order is stable against every small turn, so no spiral, canting or other order lies lower.", "The remaining notes are on the crystal's structure and ground state.", "The crystal's relaxation moved far from the starting structure."]}, "run_times": {"this_property": ["r²SCAN+U single point, 26 runs (spin-polarised): from 13 s to 2.2 min (both of those: 48 atoms, 24 k-points) on 16 vCPUs, summing to 19 min.", "UppASD, classical Heisenberg Monte Carlo temperature scan with the model's ground state and spin waves (4 spins and 20 couplings per cell, supercells of some thousands of spins): 19 s on 16 vCPUs (AMD EPYC).", "Together these used 5.2 vCPU-hours."]}}